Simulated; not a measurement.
{"formula": "Hf7ZrO16", "space_group": "P-1", "property": "surface energy and band edges", "of": {"face": "(0 0 1)", "terminations": ["2 O, with 2 Hf at 0.62 Å, 2 O at 0.77 Å, 2 O at 1.02 Å, 2 Hf at 1.17 Å, 2 O at 1.79 Å, 2 O at 1.98 Å and 2 Hf at 2.61 Å beneath it as cut", "2 O, with 2 Hf at 0.63 Å, 2 O at 0.78 Å, 2 O at 1.02 Å and HfZr at 1.17 Å beneath it as cut"]}, "method": {"name": "r²SCAN on a slab, with HSE06 for the band edges that are marked so", "program": "dft", "known_error": "In our tests on ten faces, ionisation energies were on average 0.4 eV off in HSE06 and 0.8 in r²SCAN, and up to 1.1 and 1.7 too low (MgO), and seven faces' affinities 0.3 and 0.4 eV off on average, and up to 0.9 and 1.2; the surface energy is untested."}, "notes": ["The band edges are the crystal's own, and leave out the face's states in the gap, which either side may hold.", "The cut parts a slightly buckled plane of atoms, and a face that ends in the whole plane can have very different values.", "The cut breaks 15.7 Hf–O (2.04 to 2.24 Å) and 1.4 Zr–O (2.05 Å) bonds per nm², for the two new faces together.", "The slab's two sides differ, so its energy and stress are their means, and any pair of numbers is in the order of the terminations.", "The slab is bare and stoichiometric. A learned potential (PET-OMat) chose its cut and starting positions, from which r²SCAN relaxed it, with its middle held. A reconstruction may have been missed.", "The values leave out spin–orbit coupling.", "The remaining notes are on the crystal's structure and ground state.", "The gap in r²SCAN is typically 20 to 30% too narrow, by our tests."], "caution": "Some of these results are doubtful; see the notes after them.", "structure": {"cell": {"a": 8.501, "b": 8.502, "c": 9.49, "alpha": 110.88, "beta": 108.04, "gamma": 104.81}, "sites": [["Hf", "2i", 0.1248, 0.1172, 0.284], ["Hf", "2i", 0.1249, 0.6171, 0.784], ["Hf", "2i", 0.1667, 0.4087, 0.0337], ["Hf", "2i", 0.166, 0.9085, 0.5341], ["Hf", "2i", 0.3331, 0.091, 0.9659], ["Hf", "2i", 0.3327, 0.59, 0.4655], ["Hf", "2i", 0.375, 0.3833, 0.7161], ["Zr", "2i", 0.3758, 0.8832, 0.2169], ["O", "2i", 0.0886, 0.1317, 0.887], ["O", "2i", 0.0887, 0.6315, 0.387], ["O", "2i", 0.1094, 0.6458, 0.0139], ["O", "2i", 0.1103, 0.1475, 0.5154], ["O", "2i", 0.1317, 0.345, 0.2349], ["O", "2i", 0.1318, 0.8452, 0.7348], ["O", "2i", 0.2442, 0.9525, 0.3635], ["O", "2i", 0.2447, 0.4518, 0.8629], ["O", "2i", 0.2551, 0.0494, 0.1371], ["O", "2i", 0.2552, 0.5479, 0.637], ["O", "2i", 0.3667, 0.1546, 0.7648], ["O", "2i", 0.3678, 0.6529, 0.2649], ["O", "2i", 0.3896, 0.3528, 0.4847], ["O", "2i", 0.3895, 0.8528, 0.9837], ["O", "2i", 0.4098, 0.8668, 0.612], ["O", "2i", 0.4113, 0.368, 0.1122]], "relaxed_in": "r²SCAN", "starting_structure": "an ordered model of a disordered alloy, made by putting other elements into a structure from the Materials Project or the Crystallography Open Database and relaxing it with the learned potential PET-OMat", "slab": {"atoms": 144, "thickness_A": 23.8, "surface_cell": {"a": 8.5, "b": 8.5, "gamma": 104.8}}}, "values": {"mean_surface_energy_J_per_m2": 1.6, "ionisation_energy_eV": [6.92, 6.9], "electron_affinity_eV": [2.42, 2.4], "ionisation_energy_hse06_eV": [7.61, 7.6], "electron_affinity_hse06_eV": [2.03, 2.01], "filled_surface_states_above_valence_top_eV": 0.18, "mean_tensile_surface_stress_averaged_over_directions_N_per_m": 1.7, "outer_atoms_move_out_from_slab_middle_A": [{"O": 0.09}, {"O": 0.1}]}, "ground_state": {"method": "r²SCAN", "program": "dft", "energy_above_hull_meV_per_atom": 0, "magnetic_order": "none"}, "notes_on_the_results": {"notes": ["The surface stress isn't converged with thickness: a thinner slab gives 1.9 N/m.", "Another cut of this face gives 1.6 J/m², as the mean of its two sides."]}, "run_times": {"this_property": ["The learned potential PET-OMat, first guess at the structure, which DFT may not use (48 atoms): 8 s on 4 vCPUs (Intel Xeon).", "The learned potential PET-OMat, screening and relaxations of candidate slabs, 4 runs: from 1.8 min (at most 128 atoms, 1 face) to 7.6 min (at most 200 atoms, 7 faces) on 16 vCPUs (AMD EPYC), summing to 18 min.", "r²SCAN relaxation in a fixed cell, 9 runs (4 k-points, cell with vacuum): from 93 s (96 atoms, 8 steps) to 11 min (288 atoms, 6 steps) on 16 vCPUs (AMD EPYC), summing to 31 min.", "r²SCAN relaxation in a fixed cell (96 atoms, 4 k-points, cell with vacuum, 7 steps): 5 s on one H100 GPU.", "r²SCAN single point, 17 runs: from 25 s (48 atoms, 32 k-points) to 7.2 min (144 atoms, 9 k-points, cell with vacuum) on 16 vCPUs, summing to 36 min.", "r²SCAN single point, 2 runs (48 atoms, 36 k-points): 47 to 67 s each on 4 vCPUs.", "r²SCAN single point with band energies, 7 runs: from 13 s (48 atoms, 12 k-points, bands at 1 k-point) to 16 min (288 atoms, 4 k-points, bands at 14 k-points, cell with vacuum) on 16 vCPUs (AMD EPYC), summing to 38 min.", "HSE06 single point with band energies (48 atoms, 12 k-points, bands at 3 k-points): 66 s on 32 vCPUs (AMD EPYC).", "HSE06 single point, 2 runs (96 atoms, 4 k-points, cell with vacuum): 58 to 59 min each on 32 vCPUs (AMD EPYC).", "HSE06 single point, unfinished, 2 runs (96 atoms, 4 k-points, cell with vacuum): 5.4 h each on 32 vCPUs (AMD EPYC).", "Together these used 439 vCPU-hours and 5 s of an H100.", "These runs were for 5 cuts of its faces together."]}}